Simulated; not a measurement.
{"formula": "LaTbS3", "space_group": "Pnma", "property": "band gap", "method": {"name": "HSE06, without phonons or spin–orbit coupling", "program": "our DFT code", "known_error": "In our tests on six semiconductors with 4f electrons in the core, HSE06's gap was narrower than the measured one, mostly an edge of absorption, by 0.35 eV on average and by up to 0.6."}, "notes": ["Real 4f levels can lie within the gap, and absorb light below it.", "Coordinates of k are in the reciprocal axes of the conventional cell.", "The remaining notes are on the crystal's structure and ground state.", "Tb is calculated as trivalent, with its 4f electrons held in the core, so their moment and levels are left out. Its PAW file is pslibrary's, regenerated with an added f projector that was set by agreement with VASP."], "values": {"band_gap_eV": 1.61, "gap_type": "direct", "valence_top_at": "Γ", "conduction_bottom_at": "Γ", "least_direct_gap_eV": 1.61}, "structure": {"cell": {"a": 7.482, "b": 4.064, "c": 15.5}, "sites": [["La", "4c", 0.1427, 0.25, 0.2002], ["Tb", "4c", 0.2698, 0.25, 0.9563], ["S", "4c", 0.0126, 0.25, 0.3962], ["S", "4c", 0.1516, 0.25, 0.7847], ["S", "4c", 0.373, 0.25, 0.5606]], "relaxed_in": "r²SCAN", "starting_structure": "a calculated one from the Alexandria database"}, "ground_state": {"method": "r²SCAN", "program": "our DFT code", "energy_above_hull_meV_per_atom": 1, "band_gap_eV": 1.18, "magnetic_order_without_4f_moments": "none"}, "notes_on_the_results": {"notes": ["The valence bands are as high at a point near k = (0.41, 0, 0), to within 0.01 eV."]}, "run_times": {"this_property": ["Our DFT code, HSE06 single point with band energies (20 atoms, 32 k-points, bands at 4 k-points): 4.1 min on 32 vCPUs (Intel Xeon)."]}}